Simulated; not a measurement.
{"formula": "Ca4IrO6", "space_group": "R-3c", "property": "vacancy", "of": {"defect": "O vacancy", "charge": 0}, "method": {"name": "r²SCAN supercell, relaxed in a fixed cell", "program": "dft", "known_error": "In 25 pure metals the vacancy's energy was 0.3 eV from the measured one on average and up to 1.1 eV off, and O's in twelve oxides 0.8 eV and up to 1.9; no alloy or metallic compound was checked, and of magnetic compounds only two oxides, whose O vacancies were 0.3 and 0.9 eV too high."}, "notes": ["It is in a ferromagnetic supercell of 88 atoms that repeats every 11.1 Å.", "In the compound the chemical potential of O is at most its element's, and wherever it is lower, the vacancy costs less by as much.", "The values leave out spin–orbit coupling.", "The remaining notes are on the crystal's structure and ground state.", "The ground state's two gaps alone don't show whether spin–orbit coupling has inverted the bands.", "Without a U, r²SCAN can turn an insulating oxide or halide with moments into a metal.", "The magnetic orders were compared without spin–orbit coupling, which is strong on Ir, and can change which is lowest.", "r²SCAN can give a metal moments that are too large, or that the real one lacks, and can choose the wrong order."], "caution": "The crystal's structure or ground state is in some doubt; see the notes after the results.", "values": {"formation_energy_with_its_atom_put_in_its_element_eV": 4.04, "the_same_with_no_atom_moved_eV": 4.82, "element_as": "O₂ molecules", "change_of_net_moment_muB": 0.0}, "structure": {"cell": {"a": 9.328, "c": 11.144}, "sites": [["Ca", "6a", 0, 0, 0.25], ["Ca", "18e", 0.3615, 0, 0.25], ["Ir", "6b", 0, 0, 0], ["O", "36f", 0.0321, 0.1918, 0.3959]], "relaxed_in": "r²SCAN", "starting_structure": "a measured one from the Crystallography Open Database"}, "ground_state": {"method": "r²SCAN", "program": "dft", "energy_above_hull_meV_per_atom": 30, "magnetic_order": "ferromagnetic", "kind_of_order_is_decided_in_this_method": false}, "notes_on_the_results": {"notes": ["A magnetic order or a slight distortion makes its O atoms unlike, and this is the cheapest that was calculated.", "Relaxing moves the nearest atoms: 1 Ir by 0.13 Å inwards; 2 Ca by 0.05 to 0.21 Å outwards.", "A learned potential (PET-OMat) gave DFT its first guesses. It also pushed the atoms around this vacancy to look for other minima, and the lowest that it reached in that way led DFT to a higher form. Also relaxed: another O, 0.03 eV higher (its largest move is O's 0.23 Å); a third O, 0.07 eV higher (its largest move is O's 0.25 Å); O from a pushed guess, 0.31 eV higher (its largest move is O's 0.60 Å). Part of that comparison is only on the relaxation's coarser k-points.", "The remaining notes are on the crystal's structure and ground state.", "The magnetic order is undecided, since the lowest states are too close to rank with confidence.", "A distortion to a lower symmetry strains the crystal by up to 1.0% and shifts atoms by up to 0.03 Å, which is averaged out in the structure that is given."]}, "run_times": {"this_property": ["The learned potential PET-OMat, relaxations of a supercell with a vacancy (87 atoms, 3 defect positions): 52 s on 16 vCPUs (Intel Xeon).", "r²SCAN relaxation in a fixed cell, 5 runs (16 k-points, spin-polarised): from 4.1 min (87 atoms, 6 steps) to 6.0 min (87 atoms, 9 steps) on 16 vCPUs (AMD EPYC), summing to 23 min.", "r²SCAN single point, 8 runs (spin-polarised): from 12 s (22 atoms, 64 k-points) to 3.0 min (87 atoms, 16 k-points) on 16 vCPUs (AMD EPYC), summing to 16 min.", "r²SCAN single point, 3 runs (87 atoms, 150 k-points, spin-polarised): 12 to 13 min each on 32 vCPUs (AMD EPYC), summing to 37 min.", "Together these used 31 vCPU-hours.", "Its runs, timed or not, include those on the perfect crystal, but not any shared ones behind its element's energy."]}}